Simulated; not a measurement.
{"formula": "Mn5Ti(PO4)6", "space_group": "P1", "property": "magnetic ground state among collinear orders", "method": {"name": "r²SCAN+U (U = 1.7 eV on Mn and 1.4 eV on Ti)", "program": "dft", "known_error": "On oxides and halides with a U in our tests, it told rightly whether a magnet has a net moment or is an antiferromagnet in 158 of 184, missed measured ordered moments by 0.3 μB on average, and gave an order to 10 of 11 that really have none. Its competing phases and elements may have used any of our builds. Put on one zero, their energies agreed within 0.13 meV per atom in nine of ten, but about one magnetic run in fifty ended in another state."}, "notes": ["The moments are spins alone, and a site's is that within a sphere whose radius is about 0.4 of its atom's shortest bond.", "A label such as Mn1 counts that element's sites, in the structure's order.", "In our tests on oxides of divalent Mn or Ni, the gap in r²SCAN with a U was mostly too narrow, by up to 1.8 eV."], "caution": "Some of these results are doubtful; see the notes after them.", "structure": {"cell": {"a": 8.374, "b": 8.447, "c": 8.545, "alpha": 119.58, "beta": 118.69, "gamma": 90.01}, "sites": [["Mn", "1a", 0, 0, 0], ["Mn", "1a", 0.0651, 0.3502, 0.7042], ["Mn", "1a", 0.4963, 0.4972, 0.9917], ["Mn", "1a", 0.5658, 0.8535, 0.71], ["Mn", "1a", 0.6354, 0.2072, 0.4119], ["Ti", "1a", 0.1315, 0.7124, 0.4178], ["P", "1a", 0.3165, 0.8085, 0.9113], ["P", "1a", 0.3196, 0.3932, 0.2058], ["P", "1a", 0.3239, 0.1117, 0.5079], ["P", "1a", 0.7982, 0.8878, 0.484], ["P", "1a", 0.8127, 0.3113, 0.2011], ["P", "1a", 0.8241, 0.61, 0.9241], ["O", "1a", 0.1311, 0.8428, 0.8913], ["O", "1a", 0.1372, 0.2325, 0.0781], ["O", "1a", 0.1423, 0.0651, 0.3066], ["O", "1a", 0.3049, 0.6119, 0.8886], ["O", "1a", 0.3116, 0.41, 0.0284], ["O", "1a", 0.3153, 0.2789, 0.697], ["O", "1a", 0.3174, 0.7733, 0.7148], ["O", "1a", 0.3223, 0.5895, 0.3699], ["O", "1a", 0.3306, 0.9446, 0.5398], ["O", "1a", 0.497, 0.9642, 0.1096], ["O", "1a", 0.5015, 0.3632, 0.3381], ["O", "1a", 0.5081, 0.1626, 0.526], ["O", "1a", 0.626, 0.7278, 0.2631], ["O", "1a", 0.6308, 0.3492, 0.0782], ["O", "1a", 0.6345, 0.5439, 0.8929], ["O", "1a", 0.7736, 0.9053, 0.6559], ["O", "1a", 0.8038, 0.1175, 0.0287], ["O", "1a", 0.8069, 0.7762, 0.8929], ["O", "1a", 0.823, 0.0823, 0.5079], ["O", "1a", 0.8288, 0.3031, 0.3843], ["O", "1a", 0.8575, 0.4517, 0.7637], ["O", "1a", 0.9865, 0.8461, 0.5162], ["O", "1a", 0.9922, 0.4701, 0.3128], ["O", "1a", 0.9941, 0.6831, 0.1522]], "relaxed_in": "r²SCAN+U (U = 1.7 eV on Mn and 1.4 eV on Ti)", "starting_structure": "a calculated one from the Materials Project"}, "values": {"magnetic_order": "ferrimagnetic", "kind_of_order_is_decided_in_this_method": false, "net_moment_μB_per_formula_unit": 13.0, "magnetisation_T": 0.35, "site_moments_μB": {"Mn1": 3.32, "Mn2": 4.23, "Mn3": 2.69, "Mn4": 4.23, "Mn5": -3.3, "O10": -0.05, "O16": 0.04}, "list_of_orders": [{"order": "the ground state's order (spins opposed in all of the Mn2–Mn5 pairs at 3.01 Å, none of the Mn1–Mn4 pairs at 3.03 Å, all of the Mn1–Mn5 pairs at 4.44 Å and none of the Mn3–Mn4 pairs at 4.91 Å)", "energy_meV_per_magnetic_atom": -1.5}, {"order": "spins opposed in all of the Mn2–Mn5 pairs at 3.01 Å, all of the Mn1–Mn4 pairs at 3.03 Å, all of the Mn1–Mn5 pairs at 4.44 Å and all of the Mn3–Mn4 pairs at 4.91 Å", "energy_meV_per_magnetic_atom": -0.8}, {"order": "parallel spins", "energy_meV_per_magnetic_atom": 0}]}, "ground_state": {"method": "r²SCAN+U", "program": "dft", "energy_above_hull_meV_per_atom": 37}, "notes_on_the_results": {"notes": ["By their coarse meshes of k-points, the list's energies can be several meV off.", "The magnetic order is undecided, since the lowest states are too close to rank with confidence. One of them has a net moment of 3.0 μB per formula unit, and the values are for another. Spins are opposed in all of the Mn2–Mn5 pairs at 3.01 Å and in none of the Mn2–Mn3 pairs at 3.01 Å.", "This is the lowest state found from 43 collinear starts. The list's distances and energies, per Mn, are from rougher runs with fewer k-points, on the structure relaxed from parallel spins. With the full k-points, and relaxed only where that promised a gain, this state lies 1.5 meV per Mn below parallel spins. Relaxing this order promised next to no gain, so its structure is the one to which the parallel start relaxed. In the rougher runs, an opposed order at +1.8 meV per Mn has a gap in r²SCAN+U that is 0.38 eV wider than parallel spins'. The list leaves out further states, from +1.0 up.", "The electrons with a U may settle in several states, and this is the lowest that a search found in this cell."]}}